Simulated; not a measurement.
{"formula": "C13H17Cl2NO", "space_group": "P2_1", "property": "spin–orbit splittings at the band edges", "method": {"name": "r²SCAN with spin–orbit coupling", "program": "dft", "known_error": "In our tests on 11 semiconductors with no atom heavier than tellurium, r²SCAN's split-off energies were typically 5% under the measured ones (in Carrier and Wei, arXiv:cond-mat/0403409), while its gaps are usually too narrow, and its spin splittings have had only one test against measurement (Sakano et al., arXiv:1205.3005)."}, "notes": ["The bands, and so the gap, were made self-consistent with spin–orbit coupling, with no atom moved.", "Coordinates of k are in the reciprocal axes of the conventional cell.", "The remaining notes are on the crystal's structure and ground state.", "In a crystal of molecules, the gap in r²SCAN+rVV10 was typically 35 to 45% narrower than by G₀W₀ in our tests."], "structure": {"cell": {"a": 8.24, "b": 6.99, "c": 11.342, "beta": 102.97}, "sites": [["C", "2a", 0.0209, 0, 0.3001], ["C", "2a", 0.0898, 0.1641, 0.7415], ["C", "2a", 0.0787, 0.5981, 0.3254], ["C", "2a", 0.1192, 0.3629, 0.6907], ["C", "2a", 0.1897, 0.9179, 0.3623], ["C", "2a", 0.2208, 0.5856, 0.0955], ["C", "2a", 0.224, 0.7237, 0.3061], ["C", "2a", 0.2444, 0.7397, 0.1765], ["C", "2a", 0.2567, 0.5988, 0.9819], ["C", "2a", 0.303, 0.9098, 0.136], ["C", "2a", 0.314, 0.7696, 0.944], ["C", "2a", 0.3357, 0.9259, 0.0216], ["C", "2a", 0.4616, 0.2276, 0.6287], ["H", "2a", 0.0029, 0.1371, 0.3418], ["H", "2a", 0.0187, 0.0289, 0.2048], ["H", "2a", 0.0927, 0.1758, 0.8382], ["H", "2a", 0.1247, 0.3485, 0.5958], ["H", "2a", 0.1818, 0.0588, 0.7279], ["H", "2a", 0.2396, 0.4204, 0.7381], ["H", "2a", 0.1916, 0.8908, 0.4578], ["H", "2a", 0.2402, 0.4737, 0.9243], ["H", "2a", 0.2902, 0.019, 0.36], ["H", "2a", 0.3281, 0.032, 0.196], ["H", "2a", 0.3424, 0.7781, 0.8551], ["H", "2a", 0.381, 0.0609, 0.9946], ["H", "2a", 0.3634, 0.1726, 0.5561], ["H", "2a", 0.3745, 0.6542, 0.4751], ["H", "2a", 0.3893, 0.4933, 0.3675], ["H", "2a", 0.4378, 0.1861, 0.7155], ["H", "2a", 0.4687, 0.3826, 0.6225], ["O", "2a", 0.1018, 0.4767, 0.4038], ["N", "2a", 0.3802, 0.6389, 0.3842], ["Cl", "2a", 0.1441, 0.3676, 0.1324], ["Cl", "2a", 0.447, 0.7516, 0.6538]], "relaxed_in": "r²SCAN+rVV10", "starting_structure": "a measured one from the Crystallography Open Database"}, "values": {"r²SCAN_gap_without_the_coupling_eV": 4.16, "r²SCAN_gap_with_the_coupling_eV": 4.15, "valence_top_at": "near k = (0, 0.38, 0.38)", "conduction_bottom_at": "Γ", "valence_spin_splitting_meV": 4, "conduction_spin_splitting_meV": 0, "conduction_spin_splitting_coefficient_α_eV_Å": "under 0.05"}, "ground_state": {"method": "r²SCAN+rVV10", "program": "dft", "energy_above_hull_meV_per_atom": 164, "magnetic_order": "none"}, "notes_on_the_results": {"notes": ["Without the coupling, neither edge is a threefold level that lies clear of the other bands, so no split-off energy is given.", "Spins at the valence edge: the band's two branches lie 3.8 meV apart. The edge lies 0.133 Å⁻¹ from the zone-boundary point k = (0, 0.5, 0.5), where time reversal makes them meet, and 9.9 meV higher than the band there. That is more than the splitting, so the edge has been moved by something else, and no linear coefficient describes it.", "Spins at the conduction edge: the band's two branches lie within 1 meV of each other. Near Γ they have no splitting that is linear in k, or one with a coefficient under 0.05 eV Å."]}, "run_times": {"this_property": ["r²SCAN single point, 2 runs (68 atoms): 7 s (18 k-points) and 16 s (60 k-points) on 16 vCPUs (AMD EPYC).", "r²SCAN single point with band energies, 2 runs (68 atoms, 18 k-points): 19 s (bands at 45 k-points) and 21 s (bands at 41 k-points) on 16 vCPUs (AMD EPYC).", "r²SCAN+SOC single point with band energies (68 atoms, 18 k-points, with a search for the band edges over many further k-points): 1.8 min on 16 vCPUs (AMD EPYC).", "Together these used 45 vCPU-minutes."]}}